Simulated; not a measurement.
{"formula": "LaAuGa", "space_group": "P-6m2", "property": "orbital make-up of the electronic states", "method": {"name": "r²SCAN, with Löwdin's projections of the states", "program": "our DFT code", "known_error": "In our tests on 61 crystals, our DFT code and VASP agreed within 0.05 eV on a centre and 1 point on a share nine times in ten, but another choice of orbitals often changes a share by 10 to 60% of itself, and typically moves a centre by 0.1 eV, or by 0.3 for an early metal's d and 0.7 for a metal's p."}, "notes": ["Our DFT code projects the states on free atoms' orbitals, made orthogonal by Löwdin's method, and our own script averages over energy, so counts and shares are approximate.", "A shell's centre is the mean energy of the middle 80% of its filled states, over all its element's atoms, and its marks are the means around their 10% and 90% points. Its count includes its share of the bonds, so a formally empty shell has one too.", "Energies are from the Fermi level, and states are counted down to −12 eV, or −17 for La 5d, Ga 4s and Ga 4p. A shell may have gaps between its marks, so its centre is a mean and needn't be a level. Weight in a distant band can pull a mark far out, and the centre too.", "Densities of states are of both spins, and are converged to about 5%, except beside narrow peaks and in dips. Those at the Fermi level are averaged over about 0.1 eV, so beside a steep edge they take in its tail.", "The rest of the states lies in shells that aren't named, such as most elements' outer s, or in no orbital, as between the atoms. Most metals' empty p shells aren't projected on, so their neighbours' counts and shares take in part of that weight.", "The d shell of La is wide enough to take in part of the neighbours' states, so its weight in the filled states and at the Fermi level can be too high.", "The f shell of La is empty in the free atom, so its count is mixed in from other states, and its weight in the filled states and at the Fermi level depends much on the projection.", "These states are calculated without spin–orbit coupling, which would split Au 5d."], "values": {"filled_shells": {"La 5d": {"electrons_per_atom": 2.1, "centre_eV": -2.62, "lower_mark_eV": -6.5, "upper_mark_eV": -0.4}, "La 4f": {"electrons_per_atom": 0.2, "centre_eV": -1.76, "lower_mark_eV": -5.2, "upper_mark_eV": -0.3}, "Au 5d": {"electrons_per_atom": 9.5, "centre_eV": -4.98, "lower_mark_eV": -5.6, "upper_mark_eV": -4.1}, "Ga 4s": {"electrons_per_atom": 1.3, "centre_eV": -6.21, "lower_mark_eV": -7.8, "upper_mark_eV": -2.4}, "Ga 4p": {"electrons_per_atom": 2.3, "centre_eV": -2.07, "lower_mark_eV": -5.4, "upper_mark_eV": -0.4}}, "states_at_the_fermi_level_per_eV_per_atom": 0.45, "mean_states_per_eV_per_atom_in_ranges_from_the_fermi_level": {"−1.5 to 0 eV": 0.63, "−0.3 to 0 eV": 0.34, "0 to 0.3 eV": 0.56, "0 to 1.5 eV": 0.64}, "shares_at_the_fermi_level_percent": {"La 5d": 51, "Ga 4p": 21, "La 4f": 6, "Au 5d": 3, "Ga 4s": 1, "the rest": 17}, "states_at_the_fermi_level_per_eV_per_atom_of_its_element": {"La 5d": 0.7, "La 4f": 0.079, "Au 5d": 0.038, "Ga 4s": 0.019, "Ga 4p": 0.29}}, "structure": {"cell": {"a": 4.631, "c": 7.631}, "sites": [["La", "1a", 0, 0, 0], ["La", "1b", 0, 0, 0.5], ["Au", "2h", "1/3", "2/3", 0.2436], ["Ga", "2i", "2/3", "1/3", 0.2773]], "relaxed_in": "r²SCAN", "starting_structure": "a calculated one from the Alexandria database"}, "ground_state": {"method": "r²SCAN", "program": "our DFT code", "energy_above_hull_meV_per_atom": 22, "magnetic_order": "none"}, "notes_on_the_results": {"notes": ["Within 1.5 eV of the Fermi level the density of states, per eV and atom and averaged over about 0.1 eV, is highest (1.09) at −0.50 eV. It stays above half of that from −0.72 to −0.33 eV. Within 1.5 eV of the Fermi level it is lowest (0.30) at −0.15 eV.", "The remaining notes are on the crystal's structure and ground state.", "The crystal lies 22 meV per atom above another structure of this formula, one from Alexandria in space group Imm2."]}, "run_times": {"this_property": ["Our DFT code, r²SCAN single point with density of states (6 atoms, 405 k-points, 2,304-point k-mesh for the density of states): 36 s on 4 vCPUs (AMD EPYC)."]}}